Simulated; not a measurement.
{"property": "migration barrier of a dopant or an impurity", "host": "InGaZnO4", "host_structure": "ordered crystalline", "guest": "Al", "defect": "interstitial Al", "charge": 3, "unpaired_electrons": 0, "choice_of_charge": "A rough first look in r²SCAN tried the charges +3 and +1, and set aside +1, for which it had no lowest form that held its carriers. This one was taken as the only one left. It needn't be the stable one at a given Fermi level.", "definition": "The highest point of the lowest path that was found on which the guest can travel without end in at least one direction, counted from the defect's lowest form (a form is a relaxed local minimum), at a fixed charge and spin. As for diffusion in equilibrium, the path needn't pass through that form, though a guest that starts there has to get out of it first. The guest may take a host atom's site while that atom stays beside it (within 3.3 Å for the lowest form, unless the path has a lower one, and about 4.6 Å on the way, or 0.3 Å more in the larger cell). It leaves out the energy to form the defect, and any trapping at others.", "method": "Plane-wave PAW DFT in our DFT code, on the host's r²SCAN lattice, with the supercell fixed and all atoms free. Forms were relaxed from many starts and joined by climbing-image elastic bands, in r²SCAN at 420 eV, in 84 sites with one mean-value k-point. The search then went on from its low forms and hops in 252 sites with one mean-value k-point. In all it took 184 relaxations and 151 bands in r²SCAN. r²SCAN's barrier is from single points on the deciding structures, at 520 eV with 2×2×2 k-points. HSE06's adds to each of those the change from r²SCAN to HSE06 in the 84-site cell, where both relaxed the forms and the bands. HSE06 had no search of its own. The barrier has no spin polarisation. Single points at 420 eV, with the searches' k-points, then tested the lowest form and the highest saddle against r²SCAN's triplet and, if that lay under 2.5 eV above, against a start with opposite spins. Warnings about magnetism can come from those. A charged cell has a uniform background, and no correction, which would nearly cancel in a barrier. There is no zero-point, thermal, spin–orbit or added dispersion term.", "known_errors": "Against measured barriers of interstitials, r²SCAN missed 13 in covalent semiconductors, mostly silicon, by 0.11 eV on average (at worst 0.75 too low); 5 of H, Li and He in TiO₂, SnO₂ and In₂O₃ by 0.42 eV on average (at worst 1.15 too low); and 10 loosely measured ones, most in nitrides, by 0.43 eV on average (at worst 1.15 too low). HSE06 did about as well. None was of a halogen or in HfO₂, ZrO₂ or Al₂O₃, and a measured barrier can include trapping or be along a harder direction. The search can miss a lower form or path. A second one, with other random starts and twice the effort, moved 3 of 97 barriers by over 0.1 eV. VASP, on the same structures, came within 0.02 eV of 18 r²SCAN barriers of closed-shell defects in hosts with a gap, on average, and 0.11 at worst.", "doubts": ["Some of these results are doubtful; see the notes after them."], "migration_barrier_eV": {"r2SCAN": 1.64, "HSE06": 1.47}, "r2SCAN_barrier_is_for_travel": "along [0 1 0]", "directions": {"about": "These are r²SCAN's as relaxed, and those by extent count from form A. Directions and planes are in the conventional cell, and stand for their equivalents, which together may span more dimensions than one path does. All but the lowest had a lighter search, and so are upper bounds.", "r2SCAN_barriers_by_extent_of_travel_eV": {"along [0 1 0]": 1.64, "within the (0 0 1) plane": 2.15, "in all three dimensions": 2.67}, "if_it_never_rests_on_a_host_site": {"r2SCAN_barrier_eV": 1.2, "from_a_form_whose_r2SCAN_energy_is_eV": 0.45, "which_is": "Al between the sites. Nearest to the guest are 4 O at 1.73 to 1.77 Å."}}, "path": {"about": "Structures and energies here are r²SCAN's as relaxed, before the final single points, and energies count from form A. A letter stands for all of a form's copies by symmetry, and a hop may be taken either way. Up to five of the lowest forms are listed, with those on the path. Other atoms than those named may lie well off their sites.", "forms": {"A": {"r2SCAN_energy_eV": 0.0, "is": "Al on a site of Ga, with a displaced Zn atom 2.7 Å from it, and a host atom on another element's site. Nearest to the guest are 5 O at 1.80 to 1.96 Å."}, "B": {"r2SCAN_energy_eV": 0.13, "is": "Al on a site of Zn, with a displaced Zn atom 2.7 Å from it. Nearest to the guest are 5 O at 1.78 to 2.01 Å."}, "C": {"r2SCAN_energy_eV": 0.45, "is": "Al between the sites. Nearest to the guest are 4 O at 1.73 to 1.77 Å."}, "D": {"r2SCAN_energy_eV": 0.55, "is": "Al on a site of Ga, with a displaced Ga atom 2.7 Å from it. Nearest to the guest are 5 O at 1.79 to 2.07 Å."}, "E": {"r2SCAN_energy_eV": 0.66, "is": "Al 0.4 Å from a site of Zn, with a displaced Zn atom 2.7 Å from it. Nearest to the guest are 4 O at 1.74 to 1.81 Å."}, "F": {"r2SCAN_energy_eV": 1.04, "is": "Al between the sites. Nearest to the guest are 5 O at 1.77 to 1.92 Å."}, "G": {"r2SCAN_energy_eV": 1.1, "is": "Al between the sites. Nearest to the guest are 4 O at 1.75 to 1.81 Å."}, "H": {"r2SCAN_energy_eV": 1.15, "is": "Al between the sites. Nearest to the guest are 5 O at 1.79 to 2.07 Å."}}, "hops": [{"hop": 1, "between": ["H", "C"], "largest_moves": "Al by 1.4 Å", "r2SCAN_energies_along_it_eV": [1.15, 1.27, 1.64, 1.22, 0.9, 0.55, 0.45], "is_the_highest": true}, {"hop": 2, "between": ["H", "G"], "largest_moves": "O by 0.5 Å and O by 0.5 Å", "r2SCAN_energies_along_it_eV": [1.15, 1.17, 1.15, 1.12, 1.1]}, {"hop": 3, "between": ["F", "G"], "largest_moves": "Al by 0.5 Å and O by 0.5 Å", "r2SCAN_energies_along_it_eV": [1.04, 1.07, 1.13, 1.16, 1.1]}], "a_sequence_of_hops_that_repeats": [1, 2, 3, 3, 2, 1], "at_the_highest_saddle": "Nearest to the guest are 4 O at 1.78 to 1.94 Å."}, "r2SCAN_as_relaxed_by_sites_in_the_supercell_eV": {"84": 1.4, "252": 1.64, "84, for the larger cell's form and saddle": 1.18}, "structures": {"about": "The cells are the host's r²SCAN ones. The atoms are those within 4.5 Å of the guest, in Å from it, as r²SCAN relaxed them. The saddle needn't lie beside the lowest form.", "space_group": "P2/m (10)", "conventional_cell_ang": [[5.758, 0.0, 0.0], [0.0, 3.296, 0.0], [-2.003, 0.0, 8.598]], "supercell_ang": [[7.76, 9.887, -8.598], [7.76, -9.887, -8.598], [-9.513, 9.887, -8.598]], "lowest_form": ["Al 0.00 0.00 0.00", "O 0.93 1.54 -0.06", "O -1.80 -0.14 -0.05", "O 0.90 -1.67 -0.08", "O 0.00 -0.07 -1.93", "O 0.04 -0.04 1.95", "Zn 1.02 -1.69 1.84", "Ga -1.82 -0.07 -2.40", "Zn 1.08 1.59 -2.39", "Zn 1.07 -1.71 -2.41", "Ga 0.08 3.23 0.15", "Zn -2.81 1.60 0.23", "Ga -2.78 -1.71 0.22", "Zn 2.94 1.59 0.21", "Ga 0.01 -3.45 0.02", "Zn 3.10 -1.72 0.11", "O -1.77 3.21 -0.15", "In -1.85 -0.06 3.18", "In 1.03 1.59 3.18", "O -2.69 1.55 -2.07", "O -2.70 -1.72 -2.01", "O 0.07 3.22 -2.00", "O -1.86 -3.32 -0.07", "O 0.08 3.22 2.09", "O 0.01 -3.37 -1.97", "O -2.79 -1.73 2.14", "O -2.83 1.58 2.21", "O 0.07 -3.37 2.03", "O 2.91 1.55 2.20", "O 4.00 -0.04 -0.13", "O 3.05 1.57 -2.09", "O 2.89 -1.73 2.20", "O 3.04 -1.73 -2.05", "Ga -1.78 3.22 -2.30"], "highest_saddle": ["Al 0.00 0.00 0.00", "O 1.52 -0.92 -0.09", "O -1.60 0.81 -0.01", "O 0.27 0.60 1.70", "O -0.33 -0.51 -1.84", "O -1.26 -2.19 -0.05", "O 1.32 2.20 -0.40", "In 0.75 1.23 -2.27", "Zn 1.57 -0.99 1.97", "Ga -1.61 0.84 2.01", "In 0.58 -2.53 -1.31", "In -2.48 -0.81 -1.30", "Zn 1.38 2.36 1.67", "O -2.43 -0.85 2.13", "O 0.42 -2.53 2.21", "Ga -1.44 -2.46 1.89", "O -0.64 2.72 -2.41", "In -2.43 2.49 -1.23", "In 3.43 -0.85 -1.18", "O 2.74 0.79 -2.49", "O -2.42 2.50 2.10", "O 3.49 -0.85 2.06", "O -3.34 0.85 -2.36", "O 2.48 -2.44 -2.34", "O -1.37 0.83 3.97", "In 0.46 4.14 -1.17", "O -1.46 4.09 -0.09", "O 1.32 -0.80 4.06", "In 3.43 2.45 -1.17", "O -4.32 -0.83 -0.22", "O 1.49 -4.14 -0.23", "O 4.34 0.80 -0.09", "O 0.66 0.87 -4.36", "Zn -0.42 -0.80 -4.40"]}, "notes_on_the_results": {"doubts": ["r²SCAN's barrier changed by +0.46 eV from the smaller supercell to the larger, so it may not be converged in the cell's size.", "In r²SCAN a form with the displaced host atom further from the guest, or the host further rearranged, lies up to 0.2 eV below the lowest compact form. It isn't the zero here, so the barrier may be too low by that much, or the defect may break up before it travels."]}, "warnings_in_any_run_including_those_set_aside": {"cutoff_below_recommended": "The cutoff of 420 eV is below the recommended 500 eV.", "neb_end_point": "The first end point is at least 0.033 eV higher than another geometry on the same side of the energy maximum, so the barrier from this end point is underestimated.", "barrier_in_doubt": "The path is highest at an end point, so it has no barrier, to the accuracy of force_tolerance.", "lost_moment": "An atom or the cell lost its initial magnetic moment."}, "run_times": ["a first look at one charge, with several r²SCAN relaxations side by side, in our DFT code (85 atoms): 152 s on 16 vCPUs (AMD EPYC).", "a stretch of the search, which is many r²SCAN relaxations and elastic bands, in our DFT code, 6 runs (85 to 253 atoms): 2,962 to 6,176 s each on 16 vCPUs (AMD EPYC, Intel Xeon).", "r²SCAN single point, in our DFT code, 2 runs (85 atoms): 20 to 23 s each on 16 vCPUs (AMD EPYC).", "r²SCAN single point, at the higher cutoff and on the finer mesh, in our DFT code, 4 runs (253 atoms): 276 to 390 s each on 16 vCPUs (AMD EPYC).", "relaxations in r²SCAN and then in HSE06, in our DFT code, 2 runs (85 atoms): 80 to 98 s each on 16 vCPUs (AMD EPYC).", "elastic bands in r²SCAN and then in HSE06, with their ends' relaxations, in our DFT code, 2 runs (85 atoms): 371 to 403 s each on 16 vCPUs (AMD EPYC).", "HSE06 single point, in our DFT code (85 atoms): 61 s on 16 vCPUs (AMD EPYC).", "r²SCAN single points that test a closed shell against spin-polarised states, in our DFT code, 2 runs (85 to 253 atoms): 53 to 595 s each on 16 vCPUs (AMD EPYC).", "r²SCAN and HSE06 single points that test a closed shell against spin-polarised states, in our DFT code (85 atoms): 212 s on 16 vCPUs (AMD EPYC)."]}